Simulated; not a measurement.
{"formula": "Mg2InSbN4", "space_group": "Pmn2_1", "property": "Seebeck coefficient against doping and temperature", "of": {"carriers": "holes"}, "method": {"name": "Boltzmann equation at a constant relaxation time, on r²SCAN's bands with spin–orbit coupling", "program": "The DFT code and BoltzTraP2 26.3.1"}, "notes": ["BoltzTraP2 interpolated the bands from 130 k-points that symmetry leaves distinct, and misses further points near the edges by about 2 meV.", "Each mass is that of one parabolic band with as many holes and the same conductivity or Seebeck coefficient.", "The values without an axis are for grains of all orientations side by side.", "While one sign of carrier conducts, the coefficient depends on how the relaxation time changes with energy, and not on its length. The second set of values has scattering in proportion to the density of states, which in doped crystals missed measurements by more, nearly always falling short, and sometimes had the wrong sign.", "Doping only moves the Fermi level in the static crystal's bands, which is crude at 10²¹ per cm³. Phonon drag and polarons are left out, and whether the crystal can be so doped or so heated isn't calculated.", "The remaining notes are on the crystal's structure and ground state.", "The gap in r²SCAN is typically 20 to 30% too narrow, by our tests."], "caution": "Some of these results are doubtful; see the notes after them.", "values": {"net_doping_per_cm3": [1e+18, 1e+19, 1e+20, 1e+21], "seebeck_coefficient_microvolt_per_K": {"300 K": [586, 391, 219, 111], "600 K": [741, 544, 350, 181], "900 K": [810, 612, 415, 228]}, "seebeck_coefficient_with_scattering_by_density_of_states_microvolt_per_K": {"300 K": [482, 285, 108, 39], "600 K": [618, 420, 229, 84], "900 K": [650, 502, 307, 133]}, "seebeck_coefficient_by_axis_microvolt_per_K": {"a": {"300 K": [653, 457, 271, 127], "600 K": [779, 581, 385, 202], "900 K": [830, 633, 435, 242]}, "b": {"300 K": [634, 438, 256, 117], "600 K": [762, 564, 368, 187], "900 K": [822, 624, 427, 236]}, "c": {"300 K": [552, 356, 183, 94], "600 K": [706, 509, 317, 159], "900 K": [784, 586, 390, 208]}}, "conductivity_over_relaxation_time_1e18_per_ohm_m_s": {"300 K": [0.018, 0.18, 1.6, 11], "600 K": [0.012, 0.12, 1.2, 10], "900 K": [0.0093, 0.093, 0.92, 8.5]}, "conductivity_over_relaxation_time_by_axis_1e18_per_ohm_m_s": {"a": {"300 K": [0.011, 0.11, 1.1, 12], "600 K": [0.011, 0.11, 1.1, 11], "900 K": [0.01, 0.1, 1.0, 9.7]}, "b": {"300 K": [0.0091, 0.09, 0.9, 8.4], "600 K": [0.0079, 0.079, 0.79, 7.4], "900 K": [0.0066, 0.066, 0.66, 6.2]}, "c": {"300 K": [0.034, 0.33, 2.6, 14], "600 K": [0.017, 0.17, 1.6, 12], "900 K": [0.011, 0.11, 1.1, 9.5]}}, "undoped_seebeck_coefficient_microvolt_per_K": {"900 K": -737}, "undoped_seebeck_coefficient_with_scattering_by_density_of_states_microvolt_per_K": {"900 K": -815}, "undoped_seebeck_coefficient_by_axis_microvolt_per_K": {"a": {"900 K": -736}, "b": {"900 K": -768}, "c": {"900 K": -711}}, "undoped_conductivity_over_relaxation_time_1e18_per_ohm_m_s": {"900 K": 0.0007}, "undoped_conductivity_over_relaxation_time_by_axis_1e18_per_ohm_m_s": {"a": {"900 K": 0.00076}, "b": {"900 K": 0.00064}, "c": {"900 K": 0.00071}}, "undoped_carriers_of_each_sign_per_cm3": {"900 K": 4900000000000000.0}, "fermi_level_below_the_valence_band_top_eV": {"300 K": [-0.11, -0.05, 0.02, 0.11], "600 K": [-0.3, -0.18, -0.06, 0.08], "900 K": [-0.53, -0.35, -0.17, 0.03]}, "conductivity_mass_in_electron_masses": {"300 K": [1.6, 1.6, 1.8, 2.5], "600 K": [2.4, 2.4, 2.4, 2.8], "900 K": [3.0, 3.0, 3.1, 3.3]}, "seebeck_mass_in_electron_masses": {"300 K": [2.1, 2.1, 2.4, 4.1], "600 K": [3.4, 3.4, 3.5, 4.1], "900 K": [3.9, 3.9, 3.9, 4.1]}, "highest_power_factor_over_relaxation_time_1e10_W_per_m_K2_s": {"300 K": 14, "600 K": 33, "900 K": 44}, "doping_at_that_power_factor_per_cm3": {"300 K": 1e+21, "600 K": 1e+21, "900 K": 1e+21}, "seebeck_coefficient_at_that_power_factor_microvolt_per_K": {"300 K": 111, "600 K": 181, "900 K": 228}, "gap_of_these_bands_eV": 1.54}, "structure": {"cell": {"a": 6.831, "b": 5.943, "c": 5.486}, "sites": [["Mg", "4b", 0.2492, 0.167, 0], ["In", "2a", 0, 0.3351, 0.4989], ["Sb", "2a", 0, 0.6701, 0.9952], ["N", "2a", 0, 0.349, 0.1022], ["N", "2a", 0, 0.6779, 0.632], ["N", "4b", 0.2355, 0.8337, 0.1177]], "relaxed_in": "r²SCAN", "starting_structure": "a calculated one from the Alexandria database"}, "ground_state": {"method": "r²SCAN", "program": "dft", "energy_above_hull_meV_per_atom": 7, "magnetic_order": "none"}, "notes_on_the_results": {"notes": ["The bands have a gap of 1.54 eV, against a gap of 1.54 eV without spin–orbit coupling.", "Within 0.3 eV of their top, the valence bands have maxima at Γ (one valley), at Γ (one valley, 0.06 eV lower), at Γ (one valley, 0.10 eV lower), at the zone-boundary point k = (0, 0.5, 0) (one valley, 0.19 eV lower) and further off at other points. Here k is in the reciprocal axes of the conventional cell. Valleys with a barrier of under 15 meV between them count as one.", "At 900 K and light doping, the undoped crystal's own electrons and holes shrink the second set's values, which then hang on the gap.", "The undoped values hang on the gap, and the coefficient above all on the assumption that electrons and holes have the same relaxation time. At 900 K they hold only for a perfect crystal, since a real one's defects can outnumber so few carriers. At 900 K the coefficient can be tens of μV/K off, since the sums count no state over 18 kT from the Fermi level. At 300 and 600 K the gap is too wide for the sums to give them.", "The highest power factor is sought among the dopings of 10¹⁷ to 10²¹ per cm³ that give the coefficient the carriers' own sign, and leave the Fermi level within 0.5 eV of the gap. At 300, 600 and 900 K it is still rising at one of those limits."], "on_the_method": {"known_error": "In our only tests with gaps over 1 eV in r²SCAN, on three oxides and TiCoSb, whose gaps reach 2.2 eV, it fell short of all 14 measured coefficients, typically by a third."}}, "run_times": {"this_property": ["r²SCAN+SOC single point with band energies, 4 runs (16 atoms, 48 k-points): from 15 s (bands at 4 k-points) to 40 s (bands at 72 k-points) on 16 vCPUs (AMD EPYC), summing to 1.8 min.", "BoltzTraP2, band interpolation and Boltzmann transport (16 atoms, 22 bands, 130 irreducible k-points): 11 s on 4 vCPUs (AMD EPYC).", "BoltzTraP2, band interpolation and search for valleys (16 atoms, 22 bands, 130 irreducible k-points): 7 s on 4 vCPUs (AMD EPYC).", "Together these used 31 vCPU-minutes."]}}